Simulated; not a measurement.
{"formula": "Ba2Zn3Ga4Al", "space_group": "P-4m2", "property": "Bader charges", "method": {"name": "r²SCAN, with Bader's analysis of the density", "program": "our DFT code", "known_error": "In our tests on over 100 crystals, our DFT code's and VASP's mean charges of an element differed by 0.01 e in the median, and by about 0.3 e at most, in perchlorates, where our DFT code's match a calculation with all the electrons."}, "notes": ["Sites are numbered by element in the order of the structure's list, and are given only where an element's atoms differ by 0.05 e or more.", "A Bader charge is not an oxidation state: in a salt it's usually smaller, and in an alloy it also counts how the atoms share the space.", "Our own script averages the atoms' charges, and gives any maximum of the density on a bond between two like atoms of a non-metal or metalloid to those atoms.", "Electrons between the atoms, as in an electride, count as an atom's unless the density has a maximum there."], "values": {"mean_charges_e": {"Ba": 1.19, "Zn": -0.25, "Ga": -0.61, "Al": 0.8}, "charges_of_unlike_sites_e": {"Zn1": -0.17, "Zn2": -0.29, "Ga1": -0.27, "Ga2": -0.26, "Ga3": -0.95}, "mean_basin_volumes_Å3": {"Ba": 26.0, "Zn": 19.4, "Ga": 23.5, "Al": 15.7}}, "structure": {"cell": {"a": 4.435, "c": 11.19}, "sites": [["Ba", "2g", 0, 0.5, 0.2515], ["Zn", "1a", 0, 0, 0], ["Zn", "2g", 0, 0.5, 0.6282], ["Ga", "1c", 0.5, 0.5, 0.5], ["Ga", "1d", 0, 0, 0.5], ["Ga", "2g", 0, 0.5, 0.8681], ["Al", "1b", 0.5, 0.5, 0]], "relaxed_in": "r²SCAN", "starting_structure": "a calculated one from the Alexandria database"}, "ground_state": {"method": "r²SCAN", "program": "our DFT code", "energy_above_hull_meV_per_atom": 22, "magnetic_order": "none"}, "repeats": [{"of": "Bader's analysis", "report": ["The program critic2 divided VASP's r²SCAN density of our DFT code's structure among the atoms by Bader's method.", "Bader charges, in e, as each element's mean: Ba +1.19, Zn −0.25, Ga −0.61 and Al +0.82.", "Where an element's atoms differ, their charges by site are: Zn1 −0.17, Zn2 −0.29, Ga1 −0.27, Ga2 −0.26 and Ga3 −0.96."]}], "run_times": {"this_property": ["Our DFT code, r²SCAN single point with Bader charges (10 atoms, 384 k-points): 51 s on 4 vCPUs (AMD EPYC)."]}}